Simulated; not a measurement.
{"step": "CHOH* → HCO* + H*", "face": "NiSi(111)", "about": "Part of a network of reactions for the thermal atomic layer deposition of NiSi on itself. The slab was cut from the crystal at rev-vdW-DF2's lattice (a = 5.156, b = 3.364, c = 5.600 Å), and is 8.2 Å thick, with its lowest 57% of atoms held and Ni and Si outermost. In rev-vdW-DF2 it had the lowest surface energy, by only 1 to 3%, of 39 endings of 9 low-index faces that aren't polar, each in its smallest cell, at chemical potentials midway between those of the film's equilibria with its two neighbouring solids. In rev-vdW-DF2's tests of this slab with Cl, CO and an adatom, a finer k-mesh than the energies' moved an energy of adsorption by up to 0.01 eV (0.8%), a wider cell (where the site was the same) by 0.009 eV (0.7%), and more held layers by 0.03 eV (2.3%), where the percentages are of those energies' mean size.", "method": "Plane-wave PAW DFT in our DFT code. rev-vdW-DF2 made the structures and vibrations, from starts that learned potentials proposed, and r²SCAN+rVV10, optB88-vdW and RPBE are single points on those structures. optB88-vdW is close kin to rev-vdW-DF2, so their agreement shows little, and RPBE has no dispersion, so it binds large fragments too weakly. A star marks what is adsorbed. Each fragment is alone in its cell on a clean face, where a film that grows is crowded and rough. Energies are electronic, with no zero-point energy unless they say so. The slab is Ni42Si48, with its lowest 51 atoms held, in a cell of 1.16 nm² by 22.5 Å, with a dipole correction. Its k-mesh is 2×2 shifted for structures and 3×3 shifted for energies, which are extrapolated from a Gaussian smearing of 0.2 eV. Each energy had a search for lower electronic states. rev-vdW-DF2's also tested for a magnet, and the other methods have spin only where it found one. Wavenumbers are with the slab held still, so by the reduced mass the stretch of a bond to one of its atoms is too low, by up to about half where that atom is much the lighter. Reactants and products are each at their lowest found, and apart, from runs that aren't among those timed here. Atoms count as bonded within 1.22 times the sum of their covalent radii plus 0.1 Å, and hollows of different stacking aren't told apart.", "search": "The learned potential PET-MAD began 18 scans and 40 guesses with the bonds half made, and refined the lowest, which it also tried at 24 other places. Another learned potential climbed from 32 copies of the lowest tops. DFT tried 3 of the lowest paths, and a lower one may exist. Moves between sites and conformers are taken to be faster than the step. One calculator jumped between all these structures, which is the likely cause of any warning on its trajectory's energy.", "known_errors": ["Against 15 barriers of small molecules on Ru, Rh, Ir and NiAl, derived from measurements (three are those of functionals that match molecular beams, one of them RPBE), the mean absolute error was 0.41 eV (46% of the mean size) in rev-vdW-DF2, 0.50 (55%) in r²SCAN+rVV10, 0.35 (39%) in optB88-vdW and 0.16 (18%) in RPBE. On average rev-vdW-DF2 put the 7 from the gas 0.56 eV (77%) too low, the 5 splittings on the surface 0.29 eV (31%) too low and the 3 recombinations 0.28 eV (22%) too high. In rev-vdW-DF2, 29 differences between them of over 0.2 eV (0.87 on average) were 58% off, and 86% had the right sign. So rev-vdW-DF2 missed our pass mark (0.2 eV and 25%, with differences under 50% off and 85% right in sign). RPBE met it. Trends between faces are barely tested. No measured case had a halogen, a precursor or a large ligand, or was on Mo or a silicide.", "A random 162 steps were searched again on PET-MAD alone, about three times as hard and from another seed. In rev-vdW-DF2 its top was over 0.1 eV lower (about 14% of a typical barrier) in 24, and that much higher in 11. Only 10 of the lower ones were converged saddles that lead to the products, and those were at most 0.5 eV lower.", "As a test of the program alone, VASP made r²SCAN+rVV10 single points on the same structures for 1099 steps of smaller fragments without spin. Its barriers differed from our DFT code's by a mean 0.004 eV (0.6% of their mean size), and by at most 0.03."], "outcome": "The top is a saddle that was converged on DFT's forces, with a negative curvature along its mode. DFT relaxations from its two sides gave the structures before and after it. Those could stop at 0.05 eV/Å, so either may be a shelf and no true minimum.", "top_above_the_reactants_eV": {"rev-vdW-DF2": 0.45, "r²SCAN+rVV10": 0.51, "optB88-vdW": 0.5, "RPBE": 0.48, "range": "0.06 eV, 12% of their mean size (0.06 eV without RPBE)"}, "reaction_energy_eV": {"rev-vdW-DF2": -1.19, "r²SCAN+rVV10": -1.28, "optB88-vdW": -1.26, "RPBE": -1.22, "range": "0.09 eV, 7% of their mean size (0.09 eV without RPBE)", "signs": "agree"}, "rates": {"about": "By transition-state theory, at kT/h over the highest in free energy of the top and the two sides, with no tunnelling, diffusion or count of equivalent paths. Where two fragments meet, a constant is per site, and is to be multiplied by both coverages. The adsorbate's atoms vibrate harmonically on a rigid slab, with imaginary modes and those under 50 cm⁻¹ raised to that, which understates the entropy of what is loosely bound.", "°C": [200, 300, 400], "forward": {"rev-vdW-DF2_zero_point_change_to_the_top_eV": -0.17, "rev-vdW-DF2_prefactor_over_the_top_at_300_°C_per_s": "5.0e+12", "log10_rate_constant_per_s": {"rev-vdW-DF2": [9.6, 10.2, 10.6], "r²SCAN+rVV10": [9.0, 9.7, 10.2], "optB88-vdW": [9.1, 9.8, 10.2], "RPBE": [9.3, 9.9, 10.4], "range": [0.6, 0.5, 0.4], "range_without_RPBE": [0.6, 0.5, 0.4]}}, "backward": {"rev-vdW-DF2_zero_point_change_to_the_top_eV": -0.07, "rev-vdW-DF2_prefactor_over_the_top_at_300_°C_per_s": "7.4e+12", "log10_rate_constant_per_s": {"rev-vdW-DF2": [-4.0, -1.0, 1.1], "r²SCAN+rVV10": [-5.5, -2.3, 0.0], "optB88-vdW": [-5.2, -2.0, 0.2], "RPBE": [-4.6, -1.5, 0.7], "range": [1.5, 1.3, 1.1], "range_without_RPBE": [1.5, 1.3, 1.1]}}}, "in_rev-vdW-DF2": {"apart": {"CHOH*": "C to 2 Si; O to 1 Si", "HCO*": "C to 2 Si; O to 1 Si", "H*": "H to 1 Si"}, "along_the_path": {"before": {"eV_against_the_top_on_the_structures_mesh": -0.46, "parting_O3–H4_Å": 0.98, "bonded": "C to 2 Si; O to 1 Si"}, "top": {"eV_against_the_top_on_the_structures_mesh": 0.0, "parting_O3–H4_Å": 1.28, "bonded": "C to 2 Si; O to 1 Si; H to 1 Ni"}, "after": {"eV_against_the_top_on_the_structures_mesh": -0.98, "parting_O3–H4_Å": 3.03, "bonded": "C to 2 Si; O to 1 Si; H to 2 Ni and 1 Si"}}, "at_the_top": {"bonds_to_the_slab_Å": {"C1–Si(s)": [1.92, 1.98], "O3–Si(s)": [1.86], "H4–Ni(s)": [1.79]}, "own_bonds_Å": {"C1–H2": 1.1, "C1–O3": 1.48}, "bader_charge_e": -1.64, "bader_charges_e": {"C1": -0.82, "H2": 0.07, "O3": -1.12, "H4": 0.24}, "work_function_eV": {"clean": 4.92, "with_it": 4.76}, "d_band_centre_of_the_bonded_atoms_when_clean_eV": -2.02, "largest_move_of_a_slab_atom_Å": 0.23, "wavenumbers_cm-1": "1247i 289 302 423 491 590 783 856 1004 1127 1175 3001", "structure_Å": "C1 0.00 0.00 1.04; H2 -0.48 -0.30 1.98; O3 1.24 0.73 1.40; H4 2.12 -0.16 1.15; Si(s) -1.09 0.87 -0.28; Si(s) 0.64 -1.38 -0.23; Si(s) 2.06 1.42 -0.12; Ni(s) 2.86 -0.84 -0.34"}}, "run_times": ["a search for a fragment's poses with the learned potential PET-MAD (94 atoms): 315 s on 16 vCPUs (AMD EPYC).", "a search for a step's saddles with the learned potential PET-MAD (94 atoms): 1,258 s on 16 vCPUs (AMD EPYC).", "rev-vdW-DF2 search for a saddle and its ends in our DFT code, with the learned potential PET-MAD choosing the steps (94 atoms): 898 s on 16 vCPUs (AMD EPYC).", "rev-vdW-DF2 relaxation of a slab in our DFT code (90 atoms): 40 s on 16 vCPUs (AMD EPYC).", "rev-vdW-DF2 single point on a slab in our DFT code, with a search for lower electronic states, 3 runs (90 to 94 atoms): 17 to 392 s each on 16 vCPUs (AMD EPYC).", "r²SCAN+rVV10 single point on a slab in our DFT code, with a search for lower electronic states, 2 runs (90 to 94 atoms): 106 to 188 s each on 16 vCPUs (AMD EPYC).", "optB88-vdW single point on a slab in our DFT code, with a search for lower electronic states, 2 runs (90 to 94 atoms): 37 to 78 s each on 16 vCPUs (AMD EPYC).", "RPBE single point on a slab in our DFT code, with a search for lower electronic states, 2 runs (90 to 94 atoms): 27 to 53 s each on 16 vCPUs (AMD EPYC).", "searches for saddles and their ends with a learned potential, and not DFT (94 atoms): 20 s on one shared H100.", "rev-vdW-DF2 force constants of an adsorbate by finite differences in our DFT code (94 atoms): 442 s on 16 vCPUs (AMD EPYC)."]}